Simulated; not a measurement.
{"formula": "Ba2CuZn3Ga4", "space_group": "P-4m2", "property": "orbital make-up of the electronic states", "method": {"name": "r²SCAN, with Löwdin's projections of the states", "program": "our DFT code", "known_error": "In our tests on 61 crystals, our DFT code and VASP agreed within 0.05 eV on a centre and 1 point on a share nine times in ten, but another choice of orbitals often changes a share by 10 to 60% of itself, and typically moves a centre by 0.1 eV, or by 0.3 for an early metal's d and 0.7 for a metal's p."}, "notes": ["Our DFT code projects the states on free atoms' orbitals, made orthogonal by Löwdin's method, and our own script averages over energy, so counts and shares are approximate.", "A shell's centre is the mean energy of the middle 80% of its filled states, over all its element's atoms, and its marks are the means around their 10% and 90% points. Its count includes its share of the bonds, so a formally empty shell has one too.", "In our tests against measurement (in arXiv:1505.05245 and arXiv:2007.11150), r²SCAN put the d states of Zn and Cd 1.6 to 3.2 eV too high.", "Energies are from the Fermi level, and states are counted down to −12 eV, or −17 for Ba 5p, Zn 3d, Ga 4s and Ga 4p. A shell may have gaps between its marks, so its centre is a mean and needn't be a level. Weight in a distant band can pull a mark far out, and the centre too.", "Densities of states are of both spins, and are converged to about 5%, except beside narrow peaks and in dips. Those at the Fermi level are averaged over about 0.1 eV, so beside a steep edge they take in its tail.", "The rest of the states lies in shells that aren't named, such as most elements' outer s, or in no orbital, as between the atoms. Most metals' empty p shells aren't projected on, so their neighbours' counts and shares take in part of that weight.", "The empty d shell of Ba is projected on for the shares, and not for the counts.", "The d shell of Ba is wide enough to take in part of the neighbours' states, so its weight at the Fermi level can be too high.", "These states are calculated without spin–orbit coupling, which would split Ba 5p."], "values": {"filled_shells": {"Ba 5p": {"electrons_per_atom": 6.0, "centre_eV": -13.3, "lower_mark_eV": -13.5, "upper_mark_eV": -12.3}, "Cu 3d": {"electrons_per_atom": 9.7, "centre_eV": -2.95, "lower_mark_eV": -3.4, "upper_mark_eV": -2.3}, "Zn 3d": {"electrons_per_atom": 10.0, "centre_eV": -7.34, "lower_mark_eV": -7.6, "upper_mark_eV": -7.1}, "Ga 4s": {"electrons_per_atom": 1.5, "centre_eV": -5.95, "lower_mark_eV": -8.4, "upper_mark_eV": -2.1}, "Ga 4p": {"electrons_per_atom": 2.9, "centre_eV": -2.24, "lower_mark_eV": -7.0, "upper_mark_eV": -0.3}}, "states_at_the_fermi_level_per_eV_per_atom": 0.49, "mean_states_per_eV_per_atom_in_ranges_from_the_fermi_level": {"−1.5 to 0 eV": 0.5, "−0.3 to 0 eV": 0.55, "0 to 0.3 eV": 0.46, "0 to 1.5 eV": 0.33}, "shares_at_the_fermi_level_percent": {"Ga 4p": 53, "Ba 5d": 28, "Ga 4s": 4, "Cu 3d": 3, "Zn 3d": 1, "the rest": 11}, "states_at_the_fermi_level_per_eV_per_atom_of_its_element": {"Ba 5d": 0.7, "Cu 3d": 0.15, "Zn 3d": 0.014, "Ga 4s": 0.048, "Ga 4p": 0.65}}, "structure": {"cell": {"a": 4.477, "c": 10.778}, "sites": [["Ba", "2g", 0, 0.5, 0.245], ["Cu", "1a", 0, 0, 0], ["Zn", "1b", 0.5, 0.5, 0], ["Zn", "2g", 0, 0.5, 0.6311], ["Ga", "1c", 0.5, 0.5, 0.5], ["Ga", "1d", 0, 0, 0.5], ["Ga", "2g", 0, 0.5, 0.8858]], "relaxed_in": "r²SCAN", "starting_structure": "a calculated one from the Alexandria database"}, "ground_state": {"method": "r²SCAN", "program": "our DFT code", "energy_above_hull_meV_per_atom": 69, "magnetic_order": "none"}, "notes_on_the_results": {"notes": ["Within 1.5 eV of the Fermi level the density of states, per eV and atom and averaged over about 0.1 eV, is highest (0.62) at −0.95 eV. Within 1.5 eV of the Fermi level it is lowest (0.17) at +1.35 eV."]}, "run_times": {"this_property": ["Our DFT code, r²SCAN single point with density of states, 2 runs (10 atoms, 256 k-points, 1,350-point k-mesh for the density of states): 36 to 40 s each on 16 vCPUs (AMD EPYC).", "Of these, the runs added for the analysis of the shells (methods run: r²SCAN) used 11 vCPU-minutes.", "Of these, the runs added for the analysis of the Fermi level (methods run: r²SCAN) used 9.6 vCPU-minutes.", "A calculation may also rest on runs that weren't added for it."]}}